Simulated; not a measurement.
{"formula": "Cr5MnCo6", "space_group": "Cmmm", "property": "electric field gradients and quadrupole couplings", "method": {"name": "r²SCAN", "program": "dft", "known_error": "In our tests on 74 crystals, none a known magnet or with a U, 83 quadrupole couplings lay typically 10% from the measured ones, but small ones can be far off, and in four salts with nearly degenerate d orbitals Fe's Mössbauer splittings were mostly 1.6 to 3 times too large."}, "notes": ["The gradients are for atoms at rest. Vzz is the tensor's principal value of largest size. A coupling is the size of eQVzz/h, for the isotope's tabulated quadrupole moment Q (Stone, IAEA, INDC(NDS)-0833, 2021). A site's number counts its element's sites in the structure's order.", "The gradients are those of the magnetic state, whose order, uneven filling of the orbitals or slight distortion can give a site a gradient or an asymmetry that the structure's symmetry forbids. Where it makes a site's atoms differ, the largest is given. An NQR line leaves out the hyperfine field of that order, which would split it.", "The remaining notes are on the crystal's structure and ground state.", "r²SCAN puts the magnetic metals Cr, Fe and Co too low in energy beside many of their compounds, so one that has been made can seem unstable, most of all where that element is among its competing phases.", "r²SCAN can give a metal moments that are too large, or that the real one lacks, and can choose the wrong order."], "caution": "Some of these results are doubtful; see the notes after them.", "structure": {"cell": {"a": 4.008, "b": 12.026, "c": 5.681}, "sites": [["Cr", "2a", 0, 0, 0], ["Cr", "4i", 0, 0.3327, 0], ["Cr", "4j", 0, 0.3317, 0.5], ["Mn", "2d", 0, 0, 0.5], ["Co", "4l", 0, 0.5, 0.248], ["Co", "8n", 0, 0.1666, 0.2476]], "relaxed_in": "r²SCAN", "starting_structure": "a calculated one from the Alexandria database"}, "values": {"sites": {"Cr1": {"Vzz_1e21_V_per_m2": 0.59, "asymmetry": 0.98, "isotope": "53Cr", "quadrupole_coupling_size_MHz": 2.14, "highest_NQR_line_MHz": 1.23}, "Cr2": {"Vzz_1e21_V_per_m2": -0.36, "asymmetry": 0.87, "isotope": "53Cr", "quadrupole_coupling_size_MHz": 1.29, "highest_NQR_line_MHz": 0.724}, "Cr3": {"Vzz_1e21_V_per_m2": 0.15, "asymmetry": 0.16, "isotope": "53Cr", "quadrupole_coupling_size_MHz": 0.56, "highest_NQR_line_MHz": 0.281}, "Mn": {"Vzz_1e21_V_per_m2": -0.17, "asymmetry": 0.92, "isotope": "55Mn", "quadrupole_coupling_size_MHz": 1.35, "highest_NQR_line_MHz": 0.361}, "Co1": {"Vzz_1e21_V_per_m2": 0.09, "asymmetry": 0.92, "Vzz_axis": "along b", "isotope": "59Co", "quadrupole_coupling_size_MHz": 0.941, "highest_NQR_line_MHz": 0.183}, "Co2": {"Vzz_1e21_V_per_m2": 0.11, "asymmetry": 0.63, "Vzz_axis": "at 19° to its shortest bond (to Cr)", "isotope": "59Co", "quadrupole_coupling_size_MHz": 1.13, "highest_NQR_line_MHz": 0.232}}}, "ground_state": {"method": "r²SCAN", "program": "dft", "energy_above_hull_meV_per_atom": 168, "magnetic_order": "ferromagnetic"}, "notes_on_the_results": {"notes": ["At Co1, a coarser mesh of k-points changes the gradient by 19%.", "At Co2, a coarser mesh of k-points changes the gradient by 9%.", "By Löwdin's projections, Co1's d orbitals hold 7.78 electrons, and dxy + dx²−y² − (dxz + dyz)/2 − dz² is +0.01, with z along the axis of Vzz; Co2's d orbitals hold 7.77 electrons, and dxy + dx²−y² − (dxz + dyz)/2 − dz² is −0.01, with z along the axis of Vzz. These counts move charge from anions to cations, so they compare only between sites with like neighbours, and to about 0.03 electron. A positive imbalance makes Vzz more positive, but uneven p orbitals, which aren't counted, often outweigh it.", "At Cr1, Cr2, Cr3 and Mn, a coarser mesh of k-points may change the gradient by up to a quarter, or by 0.04 × 10²¹ V/m² where it is small.", "Where the asymmetry is near 1, Vzz's sign and axis say little.", "The remaining notes are on the crystal's structure and ground state.", "The crystal's relaxation moved far from the starting structure.", "The crystal's relaxation began in space group P2/m with 12 atoms in the primitive cell, and ended within 0.03 Å of the higher symmetry of space group Cmmm."]}, "run_times": {"this_property": ["r²SCAN single point with electric field gradients, 2 runs (12 atoms, spin-polarised): 62 s (576 k-points) and 1.9 min (1,344 k-points) on 16 vCPUs (AMD EPYC).", "r²SCAN single point (12 atoms, 648 k-points, spin-polarised): 1.7 min on 16 vCPUs (AMD EPYC).", "Together these used 74 vCPU-minutes."]}}